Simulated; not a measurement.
{"formula": "La2Ag6Zn", "space_group": "P-3m1", "property": "relaxed structure and formation energy", "method": {"name": "r²SCAN", "program": "dft", "known_error": "On alloys and other crystals with few anions or none in our tests, it missed measured formation enthalpies by 0.05 eV per atom and volumes by 1.5% on average. Its competing phases and elements may have used any of our builds. Put on one zero, their energies agreed within 0.13 meV per atom in nine of ten, but about one magnetic run in fifty ended in another state."}, "notes": ["The hull is built from a list of measured and predicted phases of these elements, in the same method. Most of those were relaxed by a learned potential and then loosely by DFT, which in a few left the potential's cell as it was.", "In our tests the cohesive energies of 22 transition metals missed by 0.4 eV per atom on average, and a compound carries its elements' errors in proportion.", "The states at the Fermi level are averaged over about 0.1 eV.", "The formation energy is relative to double hcp La, fcc Ag and hcp Zn.", "Our list of phases has no other structure of this formula, so none was compared."], "structure": {"cell": {"a": 6.088, "c": 6.088}, "sites": [["La", "2d", "1/3", "2/3", 0.154], ["Ag", "6i", 0.1756, 0.8244, 0.6743], ["Zn", "1a", 0, 0, 0]], "relaxed_in": "r²SCAN", "before_relaxation": {"source": "a calculated one from the Alexandria database", "space_group": "P-3m1", "cell": {"a": 6.229, "c": 5.964}, "sites": [["La", "2d", "1/3", "2/3", 0.1582], ["Ag", "6i", 0.1771, 0.8229, 0.6774], ["Zn", "1a", 0, 0, 0]]}}, "values": {"formation_energy_eV_per_atom": -0.197, "energy_above_hull_meV_per_atom": 77, "cohesive_energy_eV_per_atom": 3.15, "band_gap_eV": 0.0, "states_at_fermi_level_per_eV_per_atom": 0.62, "unenhanced_sommerfeld_coefficient_mJ_per_K2_per_mol_of_atoms": 1.46, "density_g_per_cm3": 8.42, "volume_Å3_per_atom": 21.71, "magnetic_order": "none", "dimensions_of_bonding": 3, "is_polar": false, "nearest_neighbours_Å": {"Ag–Zn": 2.71, "La–Ag": 3.22}, "neighbours": {"La": "12 Ag (6 at 3.22, 3 at 3.36 and 3 at 3.58 Å), 3 Zn at 3.64 Å and 3 La at 3.98 Å", "Ag": "1 Zn at 2.71 Å, 6 Ag (2 at 2.82, 2 at 2.88 and 2 at 3.21 Å) and 4 La (2 at 3.22, 1 at 3.36 and 1 at 3.58 Å)", "Zn": "6 Ag at 2.71 Å and 6 La at 3.64 Å [icosahedron]"}, "lowest_mixture_of_other_formulas": [{"formula": "La14Ag51", "space_group": "P-6", "share_of_atoms": 0.785, "formation_energy_eV_per_atom": -0.253, "structure_is_from": "the Materials Project"}, {"formula": "LaZn4", "space_group": "Cmcm", "share_of_atoms": 0.139, "formation_energy_eV_per_atom": -0.372, "structure_is_from": "the Materials Project"}, {"formula": "LaAg2", "space_group": "Imma", "share_of_atoms": 0.076, "formation_energy_eV_per_atom": -0.3, "structure_is_from": "the Materials Project"}], "energy_above_that_mixture_meV_per_atom": 77}, "notes_on_the_results": {"notes": ["DFT reaches this structure both by itself and after a learned potential has taken the relaxation's first steps. No distortion of lower symmetry was looked for, except any that an order of spins or orbitals brings, so the crystal may be unstable against one.", "No lower state came from starting with parallel or opposed spins."]}, "run_times": {"relaxation_and_ground_state": ["The learned potential PET-MAD, first guess at the structure, which DFT may not use (9 atoms): 12 s on 4 vCPUs (Intel Xeon).", "r²SCAN single point, 9 runs (9 atoms): from 7 s (180 k-points, light settings) to 42 s (486 k-points) on 4 vCPUs, summing to 3.1 min.", "r²SCAN single point, 4 runs (18 atoms, spin-polarised, light settings): from 9 s (108 k-points) to 18 s (90 k-points) on 16 vCPUs, summing to 54 s.", "r²SCAN relaxation (9 atoms, 243 k-points, 6 steps): 15 s on 16 vCPUs (Intel Xeon).", "r²SCAN relaxation (9 atoms, 5×5×5 k-mesh, 5 steps): 20 s on 4 vCPUs (Intel Xeon).", "r²SCAN single point with band energies (9 atoms, 336 k-points, bands at 131 k-points): 10 s on 16 vCPUs (AMD EPYC).", "Together these used 36 vCPU-minutes."]}}